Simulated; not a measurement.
{"material": "Zr₆FeAl₂ on AlGaN₂(000-1)", "family": "contacts to nitride semiconductors", "design": {"semiconductor": "AlGaN2", "face": "(000-1)", "contact": "Zr6FeAl2"}, "name": "Zr₆FeAl₂ on AlGaN₂(000-1)", "semiconductor": "AlGaN2", "semiconductor_face": "(000-1)", "contact": "Zr6FeAl2", "contact_structure": "relaxed from COD 8104156", "contact_space_group": "P-62m", "spin": "none, so any magnetic order is left out", "terminating_element": null, "segregated_element": null, "method": "Periodic cells of alternating semiconductor and contact, each with two interfaces and its own orientation of the contact, which takes the strain. The learned potential PET-MAD chose each cell's endings and arrangement. Our DFT code then relaxed all but the semiconductor's middle in r²SCAN (PAW, 480 eV). A barrier joins r²SCAN's Fermi level to the bulk's HSE06 band edges through the electrostatic potential in that middle, with spin–orbit coupling in the valence edge. It is the named face's, and the interface energy is the mean of that face's and the opposite one's. The interface energy is against the bulk semiconductor and the strained contact, whose strain energy is the learned potential's, at the chemical potentials given, which are in the middle of any range that is left free, and against the pure element for any added atoms. That with no reservoir has each cell at the potentials that favour it least, of those that the two crystals allow with the difference between the two mixed elements held as given. A relaxation has settled once its forces are under 0.12 eV/Å and the next step promises under 0.03 eV, or once they are under 0.35 eV/Å and two steps have gained under 0.03 eV.", "check_against_measurements": {"summary": "This method failed its comparison with measurements on such contacts. Against published electron barriers of 13 contacts on GaN and AlN, it was 1.16 eV off (root mean square), though studies of n-type and p-type layers differ by more than that among themselves. Within one study, the difference between two contacts was 1.00 eV off, which is worse than the 0.42 eV of predicting none. AlGaN₂, BN, most compounds and interface energies are unchecked. That comparison came before the search was made to favour stoichiometric faces, and a rerun of most of its cases was still worse than predicting none. The calculated gaps of GaN and AlN are 3.15 and 5.61 eV, against a measured 3.43 (Liu et al., MRS Proceedings) and 6.02 (Physical Review B 82, 075208, 2010). So these values are this method's, and aren't known to be a real contact's.", "properties": {}}, "notes": ["across this face the ordered alloy is a stack of pure planes, and each face is tried with only three of its four endings, so which parent compound's layer the contact meets, and a surplus of up to a plane, needn't be a preference", "on this polar face the barrier is rough, as the potential's slope in the semiconductor's middle is followed in a straight line to the face", "every interface is clean and at 0 K; the search lets the outer 3 to 4 Å of each crystal mix, which for a reactive metal can take up most or all of the contact, as that may be only 11 Å thick", "the search is short and can miss the lowest arrangement, and the barriers have no image lowering or band bending", "the k-mesh is shifted to leave out the zone's centre, so states at a band's very edge aren't sampled; a negative barrier means that the Fermi level lies in the band, and its size is rough", "VASP supplied the band edges' small steps from the k-mesh to the true extrema, and the spin–orbit shift", "the two mixed elements' chemical potentials differ as the energies of formation of AlN and GaN do, or as nearly as the contact allows", "in choosing the cells, any more or less N than a stoichiometric face has was priced at whichever end of the semiconductor's range of chemical potentials favours it least", "AlGaN₂ is an ordered crystal, which stands for the alloy with equal parts", "the search could add or remove outer atoms, so the element that meets the contact needn't be the one that usually ends this face"], "caution": "Some of these results are doubtful; see the notes after them.", "electron_barrier_eV": 1.01, "hole_barrier_eV": 3.17, "hse06_band_gap_eV": 4.18, "interface_energy_J_per_m2": 0.06, "interface_energy_with_no_reservoir_J_per_m2": 0.06, "values_are": "means over the cells", "cells_without_a_result": 0, "barrier_standard_error_eV": 0.29, "barrier_standard_error_is": "from these cells' scatter", "chemical_potentials_against_the_elements_eV": {"Al": -1.23, "Ga": 0.0, "N": -1.65, "Zr": 0.0, "Fe": 0.0}, "cells": [{"contact_face": "(0001)", "contact_strains_percent": [4.6, 4.6], "area_angstrom2": 60.0, "formula": "Al36Fe4Ga28N65Zr28", "electron_barrier_eV": 1.3, "hole_barrier_eV": 2.88, "interface_energy_J_per_m2": -0.11, "rough_electron_barrier_at_the_opposite_face_eV": 0.45, "depth_of_the_deepest_atom_whose_bonding_differs_from_the_bulks_angstrom": 5.1, "k_mesh": [4, 4, 1], "largest_force_eV_per_angstrom": 0.119, "relaxation_settled": true, "thickest_mixed_layer_angstrom": 1.7, "contact_atoms": 40, "contact_atoms_over_3.6_angstrom_from_the_semiconductors": 14, "structure_from_the_learned_potential": {"lattice_angstrom": [[6.291, 5.448, 0.0], [-7.864, 2.724, 0.0], [3.161, 1.922, 35.461]], "species": ["Al", "Zr", "Zr", "Al", "Zr", "Fe", "Zr", "N", "Zr", "Zr", "N", "N", "N", "Zr", "N", "Zr", "Al", "Zr", "Zr", "N", "N", "N", "Ga", "Ga", "N", "N", "Ga", "N", "Ga", "N", "Ga", "N", "N", "Ga", "Ga", "Al", "Al", "Al", "Al", "Al", "Al", "Al", "N", "N", "N", "N", "N", "N", "N", "Ga", "Ga", "Ga", "Ga", "Ga", "Ga", "Ga", "N", "N", "N", "N", "N", "N", "N", "Al", "Al", "Al", "Al", "Al", "Al", "Al", "N", "N", "N", "N", "N", "N", "N", "Ga", "Ga", "Ga", "Ga", "Ga", "Ga", "Ga", "N", "N", "N", "N", "N", "N", "N", "Al", "Al", "Al", "Al", "Al", "Al", "Al", "N", "N", "N", "N", "N", "N", "N", "Ga", "Ga", "Ga", "Ga", "Ga", "Ga", "Ga", "N", "N", "N", "N", "N", "N", "N", "Al", "Al", "Al", "Al", "Al", "Al", "Al", "N", "N", "N", "N", "N", "N", "N", "Zr", "Zr", "Zr", "Al", "N", "N", "Fe", "Zr", "Zr", "Zr", "Al", "Zr", "Zr", "Zr", "Al", "Fe", "Zr", "Zr", "Zr", "Zr", "Zr", "Zr", "Al", "Al", "Fe", "Zr", "Zr", "Zr"], "cartesian_positions_angstrom": [[-4.857, 4.543, -13.914], [-7.56, 2.929, -13.554], [-2.103, 3.001, -13.436], [-0.025, 5.513, -13.478], [3.059, 4.958, -13.436], [-1.588, 0.952, -11.937], [-2.622, 5.877, -12.082], [-0.544, 6.892, -12.018], [-4.763, 2.275, -11.761], [1.047, 2.75, -11.683], [3.04, 3.388, -11.596], [-3.325, 3.866, -11.542], [-5.954, 3.848, -10.074], [-0.056, 5.458, -10.455], [-1.596, 0.914, -9.798], [-7.676, 2.714, -10.364], [-4.34, 4.788, -10.129], [-1.946, 2.929, -10.222], [3.157, 5.05, -10.267], [0.076, 3.475, -9.86], [1.652, 6.489, -9.872], [-1.952, 6.137, -9.799], [1.551, 6.432, -7.907], [0.068, 3.596, -7.892], [-0.034, 5.449, -7.346], [-7.832, 2.694, -7.387], [-1.816, 6.205, -7.82], [-1.571, 2.752, -7.294], [3.197, 3.511, -7.927], [3.113, 5.436, -7.3], [-3.224, 3.763, -7.91], [-4.732, 2.749, -7.212], [1.586, 2.685, -7.212], [-1.585, 0.912, -7.801], [-6.22, 3.662, -7.991], [-4.727, 2.723, -5.342], [-3.142, 5.452, -5.335], [-1.571, 2.735, -5.379], [0.004, 5.446, -5.406], [0.023, 0.004, -5.415], [1.569, 2.71, -5.341], [3.135, 5.441, -5.382], [-6.299, 3.623, -4.806], [3.151, 3.628, -4.827], [-3.144, 3.637, -4.827], [-1.565, 6.363, -4.856], [-1.567, 0.903, -4.868], [-0.002, 3.638, -4.829], [1.569, 6.347, -4.83], [-6.291, 3.632, -2.846], [3.145, 3.632, -2.846], [-3.145, 3.632, -2.846], [-1.573, 6.356, -2.846], [-1.573, 0.908, -2.846], [0.0, 3.632, -2.846], [1.573, 6.356, -2.846], [-4.718, 2.724, -2.178], [-3.145, 5.448, -2.178], [-1.573, 2.724, -2.178], [0.0, 5.448, -2.178], [0.0, 0.0, -2.178], [1.573, 2.724, -2.178], [3.145, 5.448, -2.178], [-4.718, 2.724, -0.286], [-3.145, 5.448, -0.286], [-1.573, 2.724, -0.286], [0.0, 5.448, -0.286], [0.0, 0.0, -0.286], [1.573, 2.724, -0.286], [3.145, 5.448, -0.286], [-6.291, 3.632, 0.286], [3.145, 3.632, 0.286], [-3.145, 3.632, 0.286], [-1.573, 6.356, 0.286], [-1.573, 0.908, 0.286], [0.0, 3.632, 0.286], [1.573, 6.356, 0.286], [-6.291, 3.632, 2.252], [3.145, 3.632, 2.252], [-3.145, 3.632, 2.252], [-1.573, 6.356, 2.252], [-1.573, 0.908, 2.252], [0.0, 3.632, 2.252], [1.573, 6.356, 2.252], [-4.718, 2.724, 2.919], [-3.145, 5.448, 2.919], [-1.573, 2.724, 2.919], [0.0, 5.448, 2.919], [0.0, 0.0, 2.919], [1.573, 2.724, 2.919], [3.145, 5.448, 2.919], [-4.714, 2.72, 4.803], [-3.148, 5.445, 4.804], [-1.578, 2.723, 4.804], [0.006, 5.448, 4.804], [-0.001, 0.006, 4.804], [1.574, 2.724, 4.803], [3.15, 5.454, 4.805], [-6.283, 3.629, 5.389], [3.144, 3.639, 5.389], [-3.15, 3.627, 5.406], [-1.572, 6.357, 5.372], [-1.573, 0.913, 5.412], [-0.006, 3.627, 5.386], [1.579, 6.355, 5.408], [-1.573, 6.363, 7.301], [-0.025, 3.62, 7.323], [-6.269, 3.617, 7.33], [3.143, 3.658, 7.331], [1.595, 6.35, 7.364], [-3.165, 3.621, 7.362], [-1.571, 0.928, 7.372], [-0.008, 5.439, 7.985], [-3.149, 5.461, 7.984], [1.566, 2.725, 7.988], [-7.846, 2.724, 7.999], [-1.586, 2.749, 8.077], [3.166, 5.449, 8.08], [-4.729, 2.704, 8.085], [-0.033, 5.462, 9.819], [1.561, 2.71, 9.822], [-3.12, 5.47, 9.825], [-7.837, 2.715, 9.853], [-1.65, 2.778, 9.976], [3.232, 5.472, 9.984], [-4.742, 2.642, 9.993], [-1.565, 6.356, 10.461], [-1.474, 0.954, 10.532], [3.121, 3.593, 10.555], [-3.238, 3.698, 10.561], [1.56, 6.239, 10.565], [0.023, 3.63, 10.592], [-6.289, 3.671, 10.595], [-4.539, 4.794, 12.166], [1.208, 4.647, 12.188], [-0.041, 1.554, 12.284], [-1.731, 6.478, 12.387], [-0.237, 5.67, 13.343], [-1.688, 1.684, 13.759], [1.654, 2.753, 13.898], [-1.622, 3.898, 13.913], [4.09, 5.07, 13.944], [-5.861, 2.242, 13.969], [-3.167, 1.918, 15.397], [1.064, 4.851, 15.391], [-0.064, 1.534, 15.469], [-4.39, 4.857, 15.502], [-1.719, 6.516, 15.722], [1.552, 2.871, 17.102], [-1.628, 3.906, 17.072], [3.894, 5.046, 17.13], [-5.699, 2.288, 17.064], [1.102, 4.836, 18.717], [-4.458, 4.944, 18.728], [-0.016, 1.514, 18.718], [-1.681, 6.486, 18.666], [-3.214, 1.974, 18.655], [1.421, 2.886, 20.343], [-1.548, 3.852, 20.264], [3.926, 5.089, 20.283], [-5.699, 2.305, 20.256]]}, "structure_relaxed_in_r2scan": {"lattice_angstrom": [[6.291, 5.448, 0.0], [-7.864, 2.724, 0.0], [3.187, 1.913, 35.525]], "species": ["Al", "Zr", "Zr", "Al", "Zr", "Fe", "Zr", "N", "Zr", "Zr", "N", "N", "N", "Zr", "N", "Zr", "Al", "Zr", "Zr", "N", "N", "N", "Ga", "Ga", "N", "N", "Ga", "N", "Ga", "N", "Ga", "N", "N", "Ga", "Ga", "Al", "Al", "Al", "Al", "Al", "Al", "Al", "N", "N", "N", "N", "N", "N", "N", "Ga", "Ga", "Ga", "Ga", "Ga", "Ga", "Ga", "N", "N", "N", "N", "N", "N", "N", "Al", "Al", "Al", "Al", "Al", "Al", "Al", "N", "N", "N", "N", "N", "N", "N", "Ga", "Ga", "Ga", "Ga", "Ga", "Ga", "Ga", "N", "N", "N", "N", "N", "N", "N", "Al", "Al", "Al", "Al", "Al", "Al", "Al", "N", "N", "N", "N", "N", "N", "N", "Ga", "Ga", "Ga", "Ga", "Ga", "Ga", "Ga", "N", "N", "N", "N", "N", "N", "N", "Al", "Al", "Al", "Al", "Al", "Al", "Al", "N", "N", "N", "N", "N", "N", "N", "Zr", "Zr", "Zr", "Al", "N", "N", "Fe", "Zr", "Zr", "Zr", "Al", "Zr", "Zr", "Zr", "Al", "Fe", "Zr", "Zr", "Zr", "Zr", "Zr", "Zr", "Al", "Al", "Fe", "Zr", "Zr", "Zr"], "cartesian_positions_angstrom": [[-4.848, 4.516, -13.949], [-7.565, 2.893, -13.622], [-2.092, 3.0, -13.506], [-0.025, 5.467, -13.497], [3.065, 4.934, -13.544], [-1.603, 0.936, -12.057], [-2.64, 5.856, -12.142], [-0.552, 6.863, -12.062], [-4.769, 2.209, -11.871], [0.995, 2.81, -11.822], [3.026, 3.35, -11.592], [-3.373, 3.821, -11.555], [-5.993, 3.81, -10.023], [-0.101, 5.457, -10.435], [-1.618, 0.894, -9.801], [-7.698, 2.74, -10.467], [-4.41, 4.751, -10.221], [-1.917, 2.886, -10.361], [3.118, 5.101, -10.427], [0.072, 3.481, -9.892], [1.62, 6.473, -9.889], [-1.963, 6.195, -9.807], [1.551, 6.425, -7.943], [0.05, 3.572, -7.942], [-0.05, 5.44, -7.358], [-7.854, 2.693, -7.343], [-1.837, 6.22, -7.854], [-1.582, 2.743, -7.277], [3.143, 3.566, -8.016], [3.099, 5.432, -7.27], [-3.212, 3.705, -7.99], [-4.73, 2.751, -7.218], [1.591, 2.686, -7.225], [-1.602, 0.902, -7.852], [-6.235, 3.648, -8.02], [-4.727, 2.727, -5.36], [-3.132, 5.459, -5.339], [-1.571, 2.731, -5.388], [0.003, 5.444, -5.43], [0.016, 0.008, -5.42], [1.572, 2.712, -5.364], [3.132, 5.445, -5.384], [-6.297, 3.629, -4.793], [3.156, 3.627, -4.814], [-3.143, 3.644, -4.815], [-1.561, 6.363, -4.829], [-1.571, 0.904, -4.829], [0.001, 3.64, -4.814], [1.564, 6.351, -4.812], [-6.291, 3.632, -2.846], [3.145, 3.632, -2.846], [-3.145, 3.632, -2.846], [-1.573, 6.356, -2.846], [-1.573, 0.908, -2.846], [0.0, 3.632, -2.846], [1.573, 6.356, -2.846], [-4.718, 2.724, -2.178], [-3.145, 5.448, -2.178], [-1.573, 2.724, -2.178], [0.0, 5.448, -2.178], [0.0, 0.0, -2.178], [1.573, 2.724, -2.178], [3.145, 5.448, -2.178], [-4.718, 2.724, -0.286], [-3.145, 5.448, -0.286], [-1.573, 2.724, -0.286], [0.0, 5.448, -0.286], [0.0, 0.0, -0.286], [1.573, 2.724, -0.286], [3.145, 5.448, -0.286], [-6.291, 3.632, 0.286], [3.145, 3.632, 0.286], [-3.145, 3.632, 0.286], [-1.573, 6.356, 0.286], [-1.573, 0.908, 0.286], [0.0, 3.632, 0.286], [1.573, 6.356, 0.286], [-6.291, 3.632, 2.252], [3.145, 3.632, 2.252], [-3.145, 3.632, 2.252], [-1.573, 6.356, 2.252], [-1.573, 0.908, 2.252], [0.0, 3.632, 2.252], [1.573, 6.356, 2.252], [-4.718, 2.724, 2.919], [-3.145, 5.448, 2.919], [-1.573, 2.724, 2.919], [0.0, 5.448, 2.919], [0.0, 0.0, 2.919], [1.573, 2.724, 2.919], [3.145, 5.448, 2.919], [-4.718, 2.722, 4.814], [-3.152, 5.448, 4.815], [-1.581, 2.726, 4.815], [0.002, 5.451, 4.815], [-0.004, 0.009, 4.814], [1.571, 2.727, 4.814], [3.147, 5.456, 4.816], [-6.287, 3.633, 5.38], [3.141, 3.642, 5.381], [-3.154, 3.633, 5.397], [-1.576, 6.361, 5.366], [-1.575, 0.916, 5.401], [-0.008, 3.632, 5.377], [1.576, 6.357, 5.396], [-1.58, 6.368, 7.315], [-0.027, 3.627, 7.333], [-6.275, 3.624, 7.338], [3.139, 3.662, 7.341], [1.589, 6.354, 7.37], [-3.171, 3.631, 7.371], [-1.576, 0.933, 7.379], [-0.013, 5.446, 7.966], [-3.156, 5.468, 7.977], [1.564, 2.729, 7.97], [-7.852, 2.731, 7.984], [-1.592, 2.754, 8.045], [3.162, 5.454, 8.056], [-4.734, 2.71, 8.055], [-0.034, 5.469, 9.83], [1.547, 2.72, 9.833], [-3.139, 5.476, 9.85], [-7.841, 2.728, 9.864], [-1.652, 2.787, 9.968], [3.209, 5.483, 9.988], [-4.737, 2.649, 9.987], [-1.575, 6.368, 10.438], [-1.487, 0.965, 10.501], [3.105, 3.615, 10.542], [-3.237, 3.701, 10.524], [1.554, 6.257, 10.527], [0.008, 3.634, 10.53], [-6.287, 3.676, 10.566], [-4.606, 4.767, 12.183], [1.194, 4.604, 12.21], [-0.098, 1.559, 12.299], [-1.738, 6.494, 12.362], [-0.273, 5.647, 13.289], [-1.65, 1.62, 13.814], [1.634, 2.756, 13.879], [-1.581, 3.875, 13.907], [4.059, 5.018, 13.928], [-5.755, 2.192, 13.954], [-3.104, 1.882, 15.386], [1.091, 4.852, 15.371], [-0.007, 1.48, 15.464], [-4.372, 4.794, 15.424], [-1.664, 6.512, 15.699], [1.604, 2.871, 17.106], [-1.603, 3.908, 17.04], [3.914, 4.942, 17.114], [-5.653, 2.257, 17.02], [1.122, 4.825, 18.716], [-4.407, 4.877, 18.703], [-0.004, 1.475, 18.69], [-1.667, 6.467, 18.652], [-3.165, 1.945, 18.648], [1.459, 2.858, 20.301], [-1.485, 3.82, 20.257], [3.957, 5.036, 20.249], [-5.688, 2.282, 20.284]]}}, {"contact_face": "(10-11)", "contact_strains_percent": [4.6, -5.8], "area_angstrom2": 60.0, "formula": "Al42Fe4Ga28N70Zr24", "electron_barrier_eV": 0.73, "hole_barrier_eV": 3.46, "interface_energy_J_per_m2": 0.24, "rough_electron_barrier_at_the_opposite_face_eV": 1.04, "k_mesh": [4, 4, 1], "largest_force_eV_per_angstrom": 0.109, "relaxation_settled": true, "thickest_mixed_layer_angstrom": 1.2, "contact_atoms": 35, "contact_atoms_over_3.6_angstrom_from_the_semiconductors": 16, "structure_from_the_learned_potential": {"lattice_angstrom": [[6.291, 5.448, 0.0], [-7.864, 2.724, 0.0], [-1.318, 2.681, 35.363]], "species": ["Zr", "Al", "Fe", "Zr", "Al", "Zr", "Zr", "N", "Zr", "Zr", "Zr", "N", "N", "N", "N", "Al", "N", "Zr", "N", "Al", "Al", "Al", "N", "Al", "Al", "Al", "N", "N", "N", "N", "N", "N", "Al", "Ga", "Ga", "Ga", "Ga", "Ga", "N", "N", "N", "N", "N", "N", "N", "Ga", "Ga", "Al", "Al", "Al", "Al", "Al", "Al", "Al", "N", "N", "N", "N", "N", "N", "N", "Ga", "Ga", "Ga", "Ga", "Ga", "Ga", "Ga", "N", "N", "N", "N", "N", "N", "N", "Al", "Al", "Al", "Al", "Al", "Al", "Al", "N", "N", "N", "N", "N", "N", "N", "Ga", "Ga", "Ga", "Ga", "Ga", "Ga", "Ga", "N", "N", "N", "N", "N", "N", "N", "Al", "Al", "Al", "Al", "Al", "Al", "Al", "N", "N", "N", "N", "N", "N", "N", "Ga", "Ga", "Ga", "Ga", "Ga", "Ga", "Ga", "N", "N", "N", "N", "N", "N", "N", "Al", "Al", "Al", "Al", "Al", "Al", "Al", "N", "N", "N", "N", "N", "N", "N", "Fe", "Zr", "Zr", "Zr", "Zr", "Zr", "Al", "Zr", "Fe", "Al", "Zr", "Zr", "Zr", "Zr", "Zr", "Al", "Zr", "Fe", "Al", "Zr", "Zr", "Zr", "Zr"], "cartesian_positions_angstrom": [[-3.525, 2.216, -16.017], [-0.49, 0.742, -15.8], [-3.571, 4.718, -15.531], [-0.78, 3.478, -15.488], [1.243, 5.37, -15.538], [-1.755, 6.33, -14.163], [-6.353, 3.676, -13.621], [-0.01, 4.895, -14.081], [3.021, 3.67, -13.467], [-1.602, 0.929, -13.19], [-3.183, 3.724, -13.111], [-1.491, 8.049, -12.522], [-3.134, 5.662, -12.445], [1.488, 2.709, -12.395], [-1.49, 2.796, -12.269], [0.001, 3.836, -12.513], [-4.859, 2.872, -12.296], [1.187, 6.322, -12.796], [3.021, 5.464, -12.335], [-1.529, 8.13, -10.571], [-3.123, 5.52, -10.524], [1.597, 2.688, -10.47], [0.019, 3.582, -9.853], [-1.574, 2.709, -10.379], [3.139, 5.425, -10.434], [-4.738, 2.791, -10.404], [1.584, 6.394, -9.928], [-3.14, 3.679, -9.939], [-1.554, 0.868, -9.962], [-1.566, 6.364, -9.89], [3.145, 3.619, -9.913], [-6.319, 3.63, -9.889], [-0.004, 5.419, -10.363], [-1.562, 0.889, -7.939], [-6.31, 3.631, -7.917], [-3.145, 3.652, -7.921], [3.147, 3.62, -7.925], [-1.578, 6.363, -7.919], [0.001, 5.449, -7.292], [-4.718, 2.734, -7.293], [-1.583, 2.71, -7.299], [3.148, 5.444, -7.301], [1.585, 2.715, -7.265], [-3.143, 5.453, -7.275], [-0.005, -0.002, -7.269], [1.576, 6.365, -7.901], [0.013, 3.615, -7.877], [-4.716, 2.726, -5.376], [-3.143, 5.449, -5.369], [-1.576, 2.718, -5.379], [0.0, 5.448, -5.374], [0.0, -0.001, -5.366], [1.579, 2.721, -5.364], [3.149, 5.446, -5.381], [-6.289, 3.629, -4.816], [3.148, 3.633, -4.816], [-3.145, 3.631, -4.821], [-1.57, 6.354, -4.816], [-1.574, 0.906, -4.82], [-0.003, 3.629, -4.825], [1.574, 6.354, -4.827], [-6.291, 3.632, -2.846], [3.145, 3.632, -2.846], [-3.145, 3.632, -2.846], [-1.573, 6.356, -2.846], [-1.573, 0.908, -2.846], [0.0, 3.632, -2.846], [1.573, 6.356, -2.846], [-4.718, 2.724, -2.178], [-3.145, 5.448, -2.178], [-1.573, 2.724, -2.178], [0.0, 5.448, -2.178], [0.0, 0.0, -2.178], [1.573, 2.724, -2.178], [3.145, 5.448, -2.178], [-4.718, 2.724, -0.286], [-3.145, 5.448, -0.286], [-1.573, 2.724, -0.286], [0.0, 5.448, -0.286], [0.0, 0.0, -0.286], [1.573, 2.724, -0.286], [3.145, 5.448, -0.286], [-6.291, 3.632, 0.286], [3.145, 3.632, 0.286], [-3.145, 3.632, 0.286], [-1.573, 6.356, 0.286], [-1.573, 0.908, 0.286], [0.0, 3.632, 0.286], [1.573, 6.356, 0.286], [-6.291, 3.632, 2.252], [3.145, 3.632, 2.252], [-3.145, 3.632, 2.252], [-1.573, 6.356, 2.252], [-1.573, 0.908, 2.252], [0.0, 3.632, 2.252], [1.573, 6.356, 2.252], [-4.718, 2.724, 2.919], [-3.145, 5.448, 2.919], [-1.573, 2.724, 2.919], [0.0, 5.448, 2.919], [0.0, 0.0, 2.919], [1.573, 2.724, 2.919], [3.145, 5.448, 2.919], [-4.716, 2.721, 4.797], [-3.147, 5.449, 4.801], [-1.573, 2.721, 4.798], [0.004, 5.446, 4.796], [0.002, 0.004, 4.799], [1.574, 2.727, 4.798], [3.147, 5.451, 4.797], [-6.284, 3.635, 5.396], [3.141, 3.64, 5.401], [-3.146, 3.628, 5.395], [-1.567, 6.356, 5.381], [-1.575, 0.907, 5.408], [-0.002, 3.629, 5.4], [1.574, 6.353, 5.409], [-1.555, 6.36, 7.309], [3.135, 3.663, 7.34], [-6.275, 3.635, 7.33], [-3.148, 3.623, 7.33], [-0.014, 3.626, 7.337], [1.574, 6.344, 7.351], [-1.578, 0.909, 7.355], [-3.146, 5.463, 7.965], [-7.846, 2.726, 8.005], [1.568, 2.729, 8.04], [-0.006, 5.435, 8.043], [-4.717, 2.713, 8.051], [-1.579, 2.726, 8.056], [3.143, 5.463, 8.095], [-3.109, 5.454, 9.786], [-7.823, 2.731, 9.849], [1.554, 2.754, 9.881], [-4.682, 2.655, 9.907], [-0.025, 5.439, 9.904], [-1.64, 2.721, 9.924], [3.151, 5.504, 9.993], [-3.172, 3.697, 10.494], [-1.573, 6.373, 10.51], [3.168, 3.643, 10.554], [-1.495, 0.894, 10.557], [-6.27, 3.636, 10.585], [-0.021, 3.61, 10.616], [1.502, 6.312, 10.631], [-1.52, 4.499, 11.994], [-4.708, 4.593, 12.096], [-2.933, 6.978, 12.274], [-0.219, 1.811, 12.308], [1.377, 4.513, 12.488], [-6.094, 1.928, 12.494], [3.469, 6.161, 13.728], [-2.86, 3.494, 13.971], [1.771, 1.545, 14.105], [-1.159, 5.64, 14.212], [3.44, 3.505, 14.87], [6.058, 5.584, 15.015], [0.187, 3.24, 15.317], [1.353, 6.022, 15.616], [-5.139, 3.534, 16.388], [-2.388, 1.906, 16.287], [-2.266, 4.73, 16.927], [2.108, 3.127, 17.15], [-0.736, 7.063, 17.456], [4.07, 4.774, 17.619], [-0.037, 1.725, 18.053], [0.671, 4.718, 18.576], [-3.864, 1.688, 18.811]]}, "structure_relaxed_in_r2scan": {"lattice_angstrom": [[6.291, 5.448, 0.0], [-7.864, 2.724, 0.0], [-1.414, 2.59, 35.324]], "species": ["Zr", "Al", "Fe", "Zr", "Al", "Zr", "Zr", "N", "Zr", "Zr", "Zr", "N", "N", "N", "N", "Al", "N", "Zr", "N", "Al", "Al", "Al", "N", "Al", "Al", "Al", "N", "N", "N", "N", "N", "N", "Al", "Ga", "Ga", "Ga", "Ga", "Ga", "N", "N", "N", "N", "N", "N", "N", "Ga", "Ga", "Al", "Al", "Al", "Al", "Al", "Al", "Al", "N", "N", "N", "N", "N", "N", "N", "Ga", "Ga", "Ga", "Ga", "Ga", "Ga", "Ga", "N", "N", "N", "N", "N", "N", "N", "Al", "Al", "Al", "Al", "Al", "Al", "Al", "N", "N", "N", "N", "N", "N", "N", "Ga", "Ga", "Ga", "Ga", "Ga", "Ga", "Ga", "N", "N", "N", "N", "N", "N", "N", "Al", "Al", "Al", "Al", "Al", "Al", "Al", "N", "N", "N", "N", "N", "N", "N", "Ga", "Ga", "Ga", "Ga", "Ga", "Ga", "Ga", "N", "N", "N", "N", "N", "N", "N", "Al", "Al", "Al", "Al", "Al", "Al", "Al", "N", "N", "N", "N", "N", "N", "N", "Fe", "Zr", "Zr", "Zr", "Zr", "Zr", "Al", "Zr", "Fe", "Al", "Zr", "Zr", "Zr", "Zr", "Zr", "Al", "Zr", "Fe", "Al", "Zr", "Zr", "Zr", "Zr"], "cartesian_positions_angstrom": [[-3.491, 2.231, -16.008], [-0.477, 0.766, -15.853], [-3.547, 4.768, -15.523], [-0.775, 3.492, -15.536], [1.242, 5.368, -15.525], [-1.748, 6.355, -14.158], [-6.382, 3.702, -13.676], [0.011, 4.906, -14.088], [3.013, 3.696, -13.566], [-1.61, 0.94, -13.228], [-3.182, 3.75, -13.124], [-1.513, 8.065, -12.518], [-3.152, 5.674, -12.445], [1.518, 2.72, -12.383], [-1.486, 2.822, -12.273], [0.029, 3.798, -12.59], [-4.854, 2.858, -12.313], [1.248, 6.355, -12.881], [3.023, 5.472, -12.332], [-1.537, 8.131, -10.605], [-3.132, 5.525, -10.556], [1.599, 2.689, -10.496], [0.018, 3.587, -9.846], [-1.575, 2.714, -10.408], [3.134, 5.427, -10.464], [-4.743, 2.78, -10.44], [1.576, 6.386, -9.908], [-3.146, 3.677, -9.929], [-1.558, 0.874, -9.948], [-1.56, 6.358, -9.902], [3.142, 3.624, -9.894], [-6.32, 3.626, -9.885], [-0.002, 5.408, -10.406], [-1.563, 0.889, -7.965], [-6.311, 3.631, -7.94], [-3.149, 3.653, -7.949], [3.145, 3.621, -7.943], [-1.577, 6.363, -7.948], [-0.0, 5.45, -7.278], [-4.72, 2.735, -7.282], [-1.587, 2.711, -7.289], [3.147, 5.445, -7.286], [1.582, 2.715, -7.255], [-3.141, 5.454, -7.269], [-0.006, -0.003, -7.264], [1.576, 6.366, -7.928], [0.01, 3.616, -7.9], [-4.719, 2.727, -5.385], [-3.144, 5.449, -5.38], [-1.579, 2.718, -5.388], [-0.001, 5.449, -5.382], [-0.003, -0.001, -5.377], [1.577, 2.721, -5.372], [3.147, 5.447, -5.388], [-6.292, 3.629, -4.802], [3.147, 3.634, -4.804], [-3.146, 3.632, -4.807], [-1.572, 6.355, -4.804], [-1.575, 0.907, -4.806], [-0.004, 3.63, -4.811], [1.573, 6.357, -4.811], [-6.291, 3.632, -2.846], [3.145, 3.632, -2.846], [-3.145, 3.632, -2.846], [-1.573, 6.356, -2.846], [-1.573, 0.908, -2.846], [0.0, 3.632, -2.846], [1.573, 6.356, -2.846], [-4.718, 2.724, -2.178], [-3.145, 5.448, -2.178], [-1.573, 2.724, -2.178], [0.0, 5.448, -2.178], [0.0, 0.0, -2.178], [1.573, 2.724, -2.178], [3.145, 5.448, -2.178], [-4.718, 2.724, -0.286], [-3.145, 5.448, -0.286], [-1.573, 2.724, -0.286], [0.0, 5.448, -0.286], [0.0, 0.0, -0.286], [1.573, 2.724, -0.286], [3.145, 5.448, -0.286], [-6.291, 3.632, 0.286], [3.145, 3.632, 0.286], [-3.145, 3.632, 0.286], [-1.573, 6.356, 0.286], [-1.573, 0.908, 0.286], [0.0, 3.632, 0.286], [1.573, 6.356, 0.286], [-6.291, 3.632, 2.252], [3.145, 3.632, 2.252], [-3.145, 3.632, 2.252], [-1.573, 6.356, 2.252], [-1.573, 0.908, 2.252], [0.0, 3.632, 2.252], [1.573, 6.356, 2.252], [-4.718, 2.724, 2.919], [-3.145, 5.448, 2.919], [-1.573, 2.724, 2.919], [0.0, 5.448, 2.919], [0.0, 0.0, 2.919], [1.573, 2.724, 2.919], [3.145, 5.448, 2.919], [-4.717, 2.722, 4.81], [-3.148, 5.449, 4.817], [-1.574, 2.72, 4.812], [0.003, 5.446, 4.809], [0.002, 0.004, 4.813], [1.572, 2.728, 4.809], [3.144, 5.454, 4.81], [-6.284, 3.638, 5.387], [3.137, 3.643, 5.385], [-3.146, 3.626, 5.385], [-1.566, 6.358, 5.371], [-1.574, 0.907, 5.397], [-0.003, 3.63, 5.39], [1.572, 6.355, 5.398], [-1.554, 6.36, 7.322], [3.126, 3.667, 7.344], [-6.272, 3.638, 7.345], [-3.147, 3.618, 7.345], [-0.012, 3.626, 7.35], [1.572, 6.346, 7.365], [-1.575, 0.906, 7.368], [-3.155, 5.463, 7.914], [-7.842, 2.726, 7.981], [1.568, 2.731, 8.023], [-0.004, 5.434, 8.022], [-4.718, 2.714, 8.031], [-1.574, 2.722, 8.031], [3.143, 5.464, 8.066], [-3.132, 5.464, 9.76], [-7.817, 2.72, 9.859], [1.554, 2.752, 9.899], [-4.678, 2.668, 9.929], [-0.028, 5.448, 9.922], [-1.624, 2.7, 9.934], [3.15, 5.501, 9.999], [-3.147, 3.706, 10.425], [-1.604, 6.354, 10.42], [3.164, 3.649, 10.512], [-1.495, 0.878, 10.513], [-6.269, 3.638, 10.551], [-0.021, 3.621, 10.596], [1.509, 6.322, 10.593], [-1.609, 4.448, 11.955], [-4.652, 4.62, 12.095], [-2.887, 6.979, 12.257], [-0.149, 1.806, 12.311], [1.379, 4.499, 12.492], [-5.96, 1.982, 12.596], [3.504, 6.153, 13.752], [-2.901, 3.479, 14.025], [1.74, 1.55, 14.055], [-1.128, 5.601, 14.154], [3.465, 3.495, 14.866], [6.079, 5.542, 15.006], [0.176, 3.217, 15.34], [1.341, 6.036, 15.588], [-5.12, 3.535, 16.344], [-2.382, 1.881, 16.31], [-2.246, 4.726, 16.846], [2.096, 3.1, 17.127], [-0.729, 7.035, 17.435], [4.069, 4.76, 17.599], [-0.023, 1.691, 18.091], [0.588, 4.694, 18.571], [-3.929, 1.612, 18.77]]}}], "notes_on_the_results": {"notes": ["in 1 of its 2 cells the two crystals have mixed, so the interface isn't abrupt: the barrier there is that of the mixed layer found, and not of the contact's own crystal and face, and the interface energy includes the heat of that reaction, as far as this thin cell and short search let it go"]}, "run_times": ["structure search with the learned potential PET-MAD, 5 runs (161 to 173 atoms): 507 to 703 s each on 16 vCPUs (AMD EPYC, Intel Xeon).", "r²SCAN relaxation in our DFT code, 2 runs (161 to 168 atoms): 225 to 452 s each on 16 vCPUs (Intel Xeon).", "r²SCAN single point in our DFT code (161 atoms): 2,017 s on 16 vCPUs (Intel Xeon).", "r²SCAN single point in our DFT code (168 atoms): 197 s on 16 vCPUs (AMD EPYC)."]}